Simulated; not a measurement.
{"formula": "CeSn3", "space_group": "Pm-3m", "property": "relaxed structure and ground state", "method": {"name": "r²SCAN+rVV10", "program": "dft", "spin_orbit_shift_from": {"band gap": "r²SCAN+rVV10+SOC", "formation energy": "r²SCAN+rVV10+SOC"}, "in_general": "The crystal is relaxed with density functional theory in a plane-wave PAW code, using r²SCAN+rVV10, with spin. That is r²SCAN, a meta-GGA functional, with the nonlocal rVV10 term for dispersion forces. DFT starts from a learned potential's guess (PET-MAD or PET-OMat) where that lies near the starting structure, and from the starting structure too where the guess goes far. A few collinear magnetic orders are tried wherever a moment survives, and the relaxation keeps the starting symmetry unless such an order lowers it. All this is at 0 K, for perfectly ordered crystals, without zero-point energy, spin–orbit coupling or a Hubbard U."}, "notes": ["r²SCAN leaves the 4f electron of trivalent Ce at the Fermi level, which can make an insulator a metal. A partly filled 4f shell has several states in r²SCAN, and a calculation can end in one that is up to 0.1 eV per atom above the lowest."], "structure": {"cell": {"a": 4.694}, "sites": [["Ce", "1a", 0, 0, 0], ["Sn", "3c", 0, 0.5, 0.5]], "relaxed_in": "r²SCAN+rVV10", "starting_structure": "a measured one from the Crystallography Open Database", "before_relaxation": {"space_group": "Pm-3m", "cell": {"a": 4.711}, "sites": [["Ce", "1a", 0, 0, 0], ["Sn", "3c", 0, 0.5, 0.5]]}}, "values": {"volume_Å3_per_atom": 25.85, "density_g_per_cm3": 7.97, "formation_energy_eV_per_atom": -0.578, "cohesive_energy_eV_per_atom": 4.26, "band_gap_eV": 0.0, "formation_energy_with_spin_orbit_eV_per_atom": -0.578, "band_gap_with_spin_orbit_eV": 0.0, "magnetic_order": "antiferromagnetic", "net_spin_moment_μB_per_formula_unit": 0.0, "largest_atomic_spin_moment_μB": 0.95}, "measured": ["Measured at an unlisted temperature: a = 4.711 Å (Wyckoff, The Structure of Crystals, supplement to the second edition, 1935; COD 5910151). Cells that old were often given in kX units, and so may be 0.2% too short. The relaxed volume is 1.1% smaller."], "notes_on_the_results": {"notes": ["Relaxed CeSn₃: space group Pm-3m, 4 atoms in the primitive cell, 25.85 Å³ per atom, 7.97 g/cm³", "Neighbours: Ce has 12 Sn at 3.32 Å [cuboctahedron]. Sn has 4 Ce at 3.32 Å and 8 Sn at 3.32 Å [cuboctahedron].", "Formation energy: −0.578 eV per atom, from fcc Ce (space group Fm-3m) and grey Sn (space group Fd-3m).", "Magnetism: antiferromagnetic, with no net moment. Spins are opposed in all of the Ce–Ce pairs at 4.69 Å and in none at 6.64 Å. The spins form alternating (111) layers, 2.7 Å apart. The moments within atomic spheres, whose radii are about 0.4 of each atom's shortest bond and so grow with it, are Ce ±0.95 μB.", "This is the lowest state found from five collinear starts. On the structure relaxed from parallel spins, rougher runs with fewer k-points give the states these energies in meV per Ce, by the share of Ce–Ce pairs that are opposed: this order (all at 4.69 Å), −33; 2/3 at 4.69 Å, −19.5; parallel, 0; 1/3 at 4.69 Å, +0.4. With the full k-points, and relaxed only where that promised a gain, this state lies 36 meV per Ce below parallel spins. Relaxing this order promised next to no gain, so its structure is the one to which the parallel start relaxed. The list leaves out the state without moments, which lies at +82.", "Band gap (r²SCAN+rVV10): none, so it is a metal. The density of states at the Fermi level, averaged over about 0.1 eV, is 0.65 per eV per atom.", "In r²SCAN+rVV10 it is a metal with spin–orbit coupling and without it. The coupling raises the density of states at the Fermi level by 0.02 per eV per atom, to 0.67.", "Spin moments in μB with the coupling (and without it, on the same k-mesh), given without their signs, and started from the ground state's own along c: Ce 0.92 (0.94). Orbital moments aren't counted, and trivalent Ce's opposes its spin and is usually larger, so a small change in its spin doesn't show that the coupling matters little.", "In r²SCAN+rVV10 the coupling hardly changes the formation energy."]}, "run_times": {"this_calculation": ["r²SCAN+rVV10 single point, 8 runs: from 22 s (4 atoms, 500 k-points, light settings) to 1.9 min (8 atoms, 432 k-points, spin-polarised) on 4 vCPUs (Intel Xeon), summing to 8.0 min.", "r²SCAN+rVV10 relaxation (4 atoms, 500 k-points, spin-polarised, 5 steps): 2.0 min on 4 vCPUs (Intel Xeon).", "r²SCAN+rVV10 relaxation (4 atoms, 2,048 k-points, spin-polarised, 4 steps): 32 s on 16 vCPUs (Intel Xeon).", "r²SCAN+rVV10 single point with band energies (8 atoms, 432 k-points, bands at 45 k-points, spin-polarised): 19 s on 16 vCPUs (Intel Xeon).", "r²SCAN+rVV10 single point with density of states (8 atoms, 5×5×5 k-mesh, 10×10×10 k-mesh for the density of states, spin-polarised): 11 s on 16 vCPUs (Intel Xeon).", "r²SCAN+rVV10+SOC single point with density of states (8 atoms, 5×5×5 k-mesh, 10×10×10 k-mesh for the density of states): 4.2 min on 16 vCPUs (Intel Xeon).", "Together these used 2.1 vCPU-hours."]}}